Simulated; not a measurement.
{"formula": "La2Ni4GeSi3", "space_group": "P-4m2", "property": "orbital make-up of the electronic states", "method": {"name": "r²SCAN, with Löwdin's projections of the states", "program": "our DFT code", "known_error": "In our tests on 61 crystals, our DFT code and VASP agreed within 0.05 eV on a centre and 1 point on a share nine times in ten, but another choice of orbitals often changes a share by 10 to 60% of itself, and typically moves a centre by 0.1 eV, or by 0.3 for an early metal's d and 0.7 for a metal's p."}, "notes": ["Our DFT code projects the states on free atoms' orbitals, made orthogonal by Löwdin's method, and our own script averages over energy, so counts and shares are approximate.", "A shell's centre is the mean energy of the middle 80% of its filled states, over all its element's atoms, and its marks are the means around their 10% and 90% points. Its count includes its share of the bonds, so a formally empty shell has one too.", "Energies are from the Fermi level, and states are counted down to −12 eV, or −17 for La 5d, Ge 4s, Ge 4p and Si 3p. A shell may have gaps between its marks, so its centre is a mean and needn't be a level. Weight in a distant band can pull a mark far out, and the centre too.", "Densities of states are of both spins, and are converged to about 5%, except beside narrow peaks and in dips. Those at the Fermi level are averaged over about 0.1 eV, so beside a steep edge they take in its tail.", "The rest of the states lies in shells that aren't named, such as most elements' outer s, or in no orbital, as between the atoms. Most metals' empty p shells aren't projected on, so their neighbours' counts and shares take in part of that weight.", "The d shell of La is wide enough to take in part of the neighbours' states, so its weight in the filled states and at the Fermi level can be too high.", "The f shell of La is empty in the free atom, so its count is mixed in from other states, and its weight in the filled states and at the Fermi level depends much on the projection."], "structure": {"cell": {"a": 4.11, "c": 9.664}, "sites": [["La", "2g", 0, 0.5, 0.2497], ["Ni", "1a", 0, 0, 0], ["Ni", "1b", 0.5, 0.5, 0], ["Ni", "2g", 0, 0.5, 0.626], ["Ge", "1c", 0.5, 0.5, 0.5], ["Si", "1d", 0, 0, 0.5], ["Si", "2g", 0, 0.5, 0.8794]], "relaxed_in": "r²SCAN", "starting_structure": "a calculated one from the Alexandria database"}, "values": {"filled_shells": {"La 5d": {"electrons_per_atom": 2.4, "centre_eV": -2.89, "lower_mark_eV": -8.2, "upper_mark_eV": -0.4}, "La 4f": {"electrons_per_atom": 0.2, "centre_eV": -1.97, "lower_mark_eV": -5.3, "upper_mark_eV": -0.3}, "Ni 3d": {"electrons_per_atom": 8.8, "centre_eV": -2.14, "lower_mark_eV": -3.5, "upper_mark_eV": -1.0}, "Ge 4s": {"electrons_per_atom": 1.4, "centre_eV": -9.01, "lower_mark_eV": -11.0, "upper_mark_eV": -4.0}, "Ge 4p": {"electrons_per_atom": 2.9, "centre_eV": -3.61, "lower_mark_eV": -8.5, "upper_mark_eV": -0.7}, "Si 3p": {"electrons_per_atom": 3.0, "centre_eV": -3.16, "lower_mark_eV": -6.8, "upper_mark_eV": -0.6}}, "states_at_the_fermi_level_per_eV_per_atom": 0.64, "mean_states_per_eV_per_atom_in_ranges_from_the_fermi_level": {"−1.5 to 0 eV": 0.77, "−0.3 to 0 eV": 0.64, "0 to 0.3 eV": 0.54, "0 to 1.5 eV": 0.38}, "shares_at_the_fermi_level_percent": {"Ni 3d": 39, "La 5d": 24, "Si 3p": 22, "Ge 4p": 4, "La 4f": 3, "the rest": 8}, "states_at_the_fermi_level_per_eV_per_atom_of_its_element": {"La 5d": 0.76, "La 4f": 0.083, "Ni 3d": 0.62, "Ge 4s": 0.025, "Ge 4p": 0.28, "Si 3p": 0.47}}, "ground_state": {"method": "r²SCAN", "program": "our DFT code", "energy_above_hull_meV_per_atom": 28, "magnetic_order": "none"}, "notes_on_the_results": {"notes": ["Within 1.5 eV of the Fermi level the density of states, per eV and atom and averaged over about 0.1 eV, is highest (1.14) at the lower end of that range. Within 1.5 eV of the Fermi level it is lowest (0.19) at +1.40 eV."]}, "run_times": {"this_property": ["Our DFT code, r²SCAN single point with density of states (10 atoms, 324 k-points, 1,792-point k-mesh for the density of states): 23 s on 16 vCPUs (AMD EPYC)."]}}